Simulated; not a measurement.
{"formula": "Cd3Te2S", "space_group": "P3m1", "property": "spin–orbit splittings at the band edges", "method": {"name": "r²SCAN with spin–orbit coupling", "program": "dft", "known_error": "In our tests on 11 semiconductors with no atom heavier than tellurium, r²SCAN's split-off energies were typically 5% under the measured ones (in Carrier and Wei, arXiv:cond-mat/0403409), while its gaps are usually too narrow, and its spin splittings have had only one test against measurement (Sakano et al., arXiv:1205.3005)."}, "notes": ["The bands, and so the gap, were made self-consistent with spin–orbit coupling, with no atom moved.", "The remaining notes are on the crystal's structure and ground state.", "The ground state's two gaps alone don't show whether spin–orbit coupling has inverted the bands.", "Without spin–orbit coupling, a narrow gap in r²SCAN+rVV10 of a compound of Sb, Te, Hg or Tl can be too wide as well as too narrow.", "With spin–orbit coupling a gap in r²SCAN+rVV10 is usually too narrow, unless the bands are inverted, so it needn't be nearer the real one than the gap without."], "caution": "Some of these results are doubtful; see the notes after them.", "values": {"r²SCAN_gap_without_the_coupling_eV": 0.6, "r²SCAN_gap_with_the_coupling_eV": 0.34, "valence_top_at": "Γ", "conduction_bottom_at": "Γ", "valence_spin_splitting_meV": 0, "valence_spin_splitting_coefficient_α_eV_Å": "under 0.05", "conduction_spin_splitting_meV": 0, "conduction_spin_splitting_coefficient_α_eV_Å": 0.34}, "structure": {"cell": {"a": 4.449, "c": 10.93}, "sites": [["Cd", "1a", 0, 0, 0], ["Cd", "1b", "1/3", "2/3", 0.356], ["Cd", "1c", "2/3", "1/3", 0.6457], ["Te", "1a", 0, 0, 0.7437], ["Te", "1b", "1/3", "2/3", 0.0977], ["S", "1c", "2/3", "1/3", 0.414]], "relaxed_in": "r²SCAN+rVV10", "starting_structure": "a calculated one from the Alexandria database"}, "ground_state": {"method": "r²SCAN+rVV10", "program": "dft", "energy_above_hull_meV_per_atom": 45, "magnetic_order": "none"}, "notes_on_the_results": {"notes": ["r²SCAN's gap with the coupling, 0.34 eV, is well under HSE06's with spin–orbit coupling, 0.69, which can make the spin splittings many times too large.", "Without the coupling, neither edge is a threefold level that lies clear of the other bands, so no split-off energy is given.", "Spins at the valence edge: the band's two branches lie within 1 meV of each other. Near Γ they have no splitting that is linear in k, or one with a coefficient under 0.05 eV Å.", "Spins at the conduction edge: the band's two branches lie within 1 meV of each other. Near Γ they part by 2αk, with a linear coefficient α of 0.34 eV Å across [0 0 1] and next to nothing along it. The spins circle round the point at right angles to k, in Rashba's pattern. Their component along any one axis makes up at most 50% of their squared length, with each direction of k weighted by its splitting squared."]}, "run_times": {"this_property": ["r²SCAN single point, 2 runs (6 atoms): 7 s (75 k-points) and 13 s (243 k-points) on 4 vCPUs (Intel Xeon).", "r²SCAN single point with band energies, 2 runs (6 atoms, 144 k-points): 11 s (bands at 3 k-points) and 23 s (bands at 69 k-points) on 4 vCPUs (Intel Xeon).", "r²SCAN+SOC single point with band energies (6 atoms, 72 k-points, with a search for the band edges): 75 s on 16 vCPUs (AMD EPYC).", "Together these used 24 vCPU-minutes."]}}